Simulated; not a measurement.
{"material": "amorphous Zr₃₇La₃₄Al₂₉ oxide", "family": "amorphous high-κ oxides", "design": {"base": "Al", "second": "Zr", "second_percent": 37, "third": "La", "third_percent": 34, "fourth": null, "fourth_percent": 0, "nitrogen": 0}, "nominal_atomic_percent": {"Al": 10.8, "La": 12.66, "O": 62.76, "Zr": 13.78}, "method": "One cell of this glass, which learned potentials quenched from the melt and DFT then relaxed. One cell's values scatter about the glass's. Springs kept the hot anions from pairing. So fast a quench leaves more disorder than a real glass has, and the composition may really crystallise or unmix. VASP then calculated the cells in r²SCAN+rVV10 at one k-point, without spin. A cell counts as relaxed if no force is over 0.15 eV/Å. A learned potential proposes how the ions follow a strain or a field, and directions in which it slides are pinned. That can leave one cell's modulus a fifth too high. The moduli are Voigt's averages, an upper bound. Neighbours are counted within 1.32 times the cation's usual distance to its three nearest anions, and their means are over the cations. The mean bond length averages each kind of bond's median. The formation energy is from the elements' crystals and molecules, whose runs had their own cutoff and k-meshes, with no correction. The electrons' responses are plain r²SCAN's. The spectrum is of independent electrons on a finer mesh, with the empty bands raised by HSE06's shift. Tauc's line is fitted where α is 30,000 to 200,000 per cm, and no gap is given where it ends well below the cells' lowest transitions. The index is at 633 nm, from ε∞ in a finite field, with that spectrum's dispersion.", "check_against_measurements": {"summary": "Against measurements on dense films and bulk glasses of oxides and oxynitrides, this method's mean error, and its root-mean-square error in a change, were: density 1% low and 5% (45 cases); Young's modulus 18% low and 21% (29 cases); index 1% high and 3% (34 cases); dielectric constant κ 3% low and 37% (76 cases); Tauc gap 13% low and 23% (31 cases, and 1 with no value). Over amorphous materials of all sorts, they were 1% high and 2% for 50 bond lengths, and 1% high and 13% for 53 coordination numbers. No formation energy or thermal conductivity was compared.", "properties": {"density": {"bar": "met", "least_change_taken_as_resolved": "12%"}, "Young's modulus": {"bar": "missed, with an error in a change of 21% (23% among films), against a bar of 11% and 64% for predicting no change", "least_change_taken_as_resolved": "26%"}, "refractive index": {"bar": "missed, with an error in a change of 4.1% among films, against a bar of 3.5% and 19% for predicting no change", "least_change_taken_as_resolved": "7%"}, "dielectric constant κ": {"bar": "missed, with an error in a change of 37% (45% among films), against a bar of 15% and 90% for predicting no change", "least_change_taken_as_resolved": "57%"}, "Tauc gap": {"bar": "missed, with an error in a change of 23%, against a bar of 9% and 39% for predicting no change", "least_change_taken_as_resolved": "26%"}, "mean bond length": {"bar": "missed, with an error in a change of 2.7% among films, against a bar of 2% and 22% for predicting no change", "least_change_taken_as_resolved": "4%"}, "mean coordination number": {"bar": "missed, with an error in a change of 13% (15% among films), against a bar of 10% and 69% for predicting no change", "least_change_taken_as_resolved": "17%"}}}, "known_limit": "In the comparison with measurements, five of nine films with much La or Zr had a calculated κ of 1.6 to 1.8 times the measured one, though two of LaLuO₃ had a third too little. So a rise in κ that comes from adding either may not be real.", "atoms_in_the_cell": {"Al": 11, "La": 13, "O": 64, "Zr": 14}, "density_g_per_cm3": 5.136, "youngs_modulus_gpa": 83.507, "mean_coordination": 6.0, "mean_bond_length_angstrom": 2.214, "formation_energy_ev_per_atom": -3.581, "bulk_modulus_gpa": 54.121, "shear_modulus_gpa": 33.595, "failures": [], "structure_from_the_learned_potential": {"cubic_cell_side_angstrom": 11.24, "positions_angstrom": {"Al": [[8.589, 10.688, 2.55], [3.389, 2.665, 7.761], [9.123, 5.215, 5.106], [9.702, 10.485, 10.811], [7.31, 0.471, 11.01], [0.237, 0.27, 6.325], [11.017, 0.919, 3.341], [10.823, 5.645, 2.788], [4.982, 10.439, 11.083], [10.992, 5.33, 0.175], [1.501, 3.262, 1.917]], "La": [[5.591, 5.696, 9.554], [7.544, 2.594, 3.809], [0.502, 8.172, 9.793], [7.133, 2.608, 7.778], [3.535, 7.648, 0.855], [0.409, 7.603, 5.916], [2.448, 10.325, 4.544], [1.829, 0.217, 0.867], [4.701, 2.706, 0.383], [10.977, 2.233, 9.338], [9.015, 5.941, 8.088], [6.94, 8.192, 3.933], [0.838, 3.859, 5.536]], "O": [[7.19, 3.461, 1.467], [8.911, 3.72, 8.83], [0.757, 4.038, 8.078], [5.884, 0.547, 0.833], [4.812, 5.088, 0.572], [7.554, 5.518, 11.178], [7.67, 7.594, 9.574], [2.389, 3.456, 3.436], [2.031, 5.81, 5.022], [11.141, 7.157, 3.607], [10.272, 0.654, 7.551], [3.091, 0.612, 2.837], [6.698, 4.987, 7.641], [9.283, 0.902, 3.224], [7.035, 1.108, 5.924], [10.044, 6.389, 1.391], [8.178, 3.864, 5.757], [10.063, 8.855, 0.239], [3.633, 0.185, 10.486], [8.099, 6.622, 5.516], [3.769, 4.121, 8.67], [7.063, 5.128, 3.647], [5.16, 8.759, 10.474], [1.391, 8.734, 0.714], [0.446, 1.884, 2.095], [2.861, 2.956, 6.132], [5.234, 6.866, 5.306], [6.324, 3.265, 9.965], [5.399, 3.601, 5.223], [2.362, 9.377, 8.97], [6.317, 10.919, 9.806], [7.341, 9.69, 6.927], [11.194, 0.081, 10.579], [7.011, 10.639, 3.251], [2.437, 2.677, 0.555], [8.473, 1.572, 10.365], [10.036, 6.366, 10.145], [10.183, 8.216, 7.792], [0.718, 4.83, 1.742], [1.251, 5.884, 10.649], [10.465, 5.585, 6.214], [1.872, 11.075, 6.777], [4.634, 1.353, 7.683], [4.319, 9.857, 1.453], [10.263, 3.748, 11.148], [9.274, 9.122, 2.883], [2.846, 8.302, 5.952], [4.727, 6.715, 2.698], [2.36, 8.309, 3.224], [5.048, 9.669, 4.49], [0.457, 10.524, 2.879], [4.642, 9.959, 7.695], [1.604, 6.886, 7.884], [4.285, 0.68, 5.015], [0.371, 1.34, 4.945], [8.84, 10.121, 9.319], [5.339, 2.069, 2.929], [2.154, 1.77, 8.704], [8.447, 10.815, 0.782], [7.213, 7.398, 1.676], [10.741, 9.966, 5.825], [10.031, 4.503, 3.798], [3.499, 6.754, 9.558], [5.466, 7.542, 7.989]], "Zr": [[3.429, 7.015, 4.35], [11.183, 8.654, 2.235], [2.068, 5.249, 8.964], [3.51, 8.076, 7.91], [5.65, 10.992, 6.156], [6.492, 9.063, 8.858], [3.889, 2.562, 4.367], [9.322, 9.984, 7.379], [6.362, 5.298, 5.677], [8.225, 3.537, 10.906], [8.591, 7.326, 0.157], [3.105, 0.008, 8.478], [5.081, 11.202, 2.827], [6.385, 5.488, 1.788]]}}, "structure_relaxed_by_dft": {"cubic_cell_side_angstrom": 11.25, "positions_angstrom": {"Al": [[8.602, 10.661, 2.576], [3.419, 2.69, 7.76], [9.143, 5.224, 5.091], [9.745, 10.478, 10.841], [7.341, 0.437, 11.033], [0.216, 0.321, 6.347], [11.01, 0.938, 3.336], [10.762, 5.585, 2.757], [4.993, 10.444, 11.083], [11.003, 5.326, 0.152], [1.513, 3.258, 1.913]], "La": [[5.6, 5.685, 9.547], [7.563, 2.606, 3.809], [0.498, 8.2, 9.807], [7.149, 2.614, 7.767], [3.535, 7.617, 0.753], [0.429, 7.633, 5.883], [2.399, 10.406, 4.603], [1.848, 0.189, 0.887], [4.713, 2.681, 0.379], [10.994, 2.228, 9.349], [9.053, 5.92, 8.076], [6.919, 8.156, 3.915], [0.89, 3.901, 5.51]], "O": [[7.191, 3.48, 1.473], [8.928, 3.7, 8.834], [0.756, 4.055, 8.075], [5.913, 0.506, 0.845], [4.802, 5.103, 0.579], [7.56, 5.516, 11.167], [7.67, 7.583, 9.567], [2.406, 3.454, 3.43], [2.109, 5.857, 5.029], [11.042, 7.064, 3.629], [10.259, 0.686, 7.569], [3.114, 0.627, 2.862], [6.716, 4.987, 7.648], [9.271, 0.894, 3.233], [7.042, 1.087, 5.918], [10.004, 6.32, 1.355], [8.176, 3.89, 5.753], [10.097, 8.849, 0.263], [3.674, 0.232, 10.503], [8.095, 6.612, 5.518], [3.787, 4.173, 8.633], [7.01, 5.196, 3.635], [5.127, 8.764, 10.45], [1.417, 8.712, 0.742], [0.45, 1.888, 2.086], [2.878, 2.952, 6.127], [5.217, 6.873, 5.324], [6.333, 3.247, 9.981], [5.426, 3.587, 5.221], [2.37, 9.415, 9.02], [6.35, 10.89, 9.829], [7.342, 9.698, 6.944], [11.248, 0.055, 10.589], [7.015, 10.576, 3.266], [2.458, 2.676, 0.555], [8.493, 1.561, 10.406], [10.062, 6.376, 10.132], [10.203, 8.216, 7.768], [0.704, 4.813, 1.735], [1.259, 5.903, 10.668], [10.495, 5.587, 6.182], [1.851, 11.151, 6.829], [4.664, 1.379, 7.704], [4.271, 9.872, 1.419], [10.284, 3.741, 11.124], [9.33, 9.118, 2.924], [2.847, 8.375, 5.995], [4.7, 6.83, 2.682], [2.088, 8.361, 3.377], [4.971, 9.649, 4.446], [0.45, 10.569, 2.869], [4.648, 9.984, 7.713], [1.618, 6.912, 7.891], [4.269, 0.676, 5.068], [0.369, 1.366, 4.943], [8.904, 10.113, 9.333], [5.381, 2.016, 2.953], [2.194, 1.818, 8.736], [8.483, 10.803, 0.8], [7.228, 7.409, 1.647], [10.792, 10.004, 5.835], [9.979, 4.432, 3.773], [3.491, 6.769, 9.596], [5.45, 7.542, 7.984]], "Zr": [[3.434, 7.134, 4.357], [0.01, 8.638, 2.317], [2.069, 5.267, 8.968], [3.502, 8.106, 7.944], [5.647, 10.993, 6.159], [6.499, 9.052, 8.848], [3.912, 2.541, 4.36], [9.338, 9.991, 7.378], [6.351, 5.303, 5.684], [8.235, 3.528, 10.92], [8.618, 7.342, 0.137], [3.118, 0.039, 8.507], [5.082, 11.155, 2.816], [6.394, 5.503, 1.755]]}}, "run_times": ["melt and quench on the learned potential PET-MAD-S 1.6 (with VASP's single points, to correct its pressure), 6 runs (102 atoms): 6,292 to 11,550 s each on 4 vCPUs (AMD EPYC).", "r²SCAN+rVV10 relaxation in VASP, 6 runs (102 atoms): 266 to 843 s each on 16 vCPUs (AMD EPYC, Intel Xeon).", "r²SCAN response to a field in VASP, 4 runs (102 atoms): 1,581 to 3,313 s each on 16 vCPUs (AMD EPYC, Intel Xeon).", "r²SCAN+rVV10 force constants in VASP, 4 runs (102 atoms): 683 to 1,119 s each on 16 vCPUs (AMD EPYC, Intel Xeon).", "r²SCAN+rVV10 elastic constants in VASP, 6 runs (102 atoms): 831 to 1,557 s each on 16 vCPUs (AMD EPYC, Intel Xeon).", "HSE06 levels in VASP, 4 runs (102 atoms): 249 to 559 s each on 16 vCPUs (AMD EPYC, Intel Xeon).", "r²SCAN optical spectrum in VASP, 4 runs (102 atoms): 786 to 1,486 s each on 16 vCPUs (AMD EPYC, Intel Xeon)."]}